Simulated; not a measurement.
{"formula": "Ga8SbAs7", "space_group": "F-43m", "property": "point defect", "of": {"defect": "Sb on Ga's site", "site": ["Ga", "16e", 0.6247, 0.6247, 0.6247]}, "method": {"name": "DD-RSH-CAM supercell at one k-point, with the atoms relaxed from where r²SCAN left them after a search in PBEsol, and corrected for its size, with r²SCAN's changes of energy in a larger supercell of 128 atoms", "program": "VASP 6.6.1, with our DFT code for the band gap and the permittivities, and pydefect 0.10.1 for the correction", "known_error": "This sort of defect wasn't checked systematically, but donors' levels deeper than 0.1 eV were 0.4 eV from measured ones on average, and anion vacancies' 0.2 eV; those tests had no larger supercell and no relaxation in the hybrid."}, "notes": ["Those differ slightly, which adds to the error of any difference between the runs, and can by itself fail a check.", "Only the nearest neighbours are listed, so longer bonds may be left out. An element's sites are numbered in the order in which the structure lists them.", "The remaining notes are on the crystal's structure and ground state.", "With spin–orbit coupling a gap in r²SCAN is usually too narrow, so it needn't be nearer the real one than the gap without."], "caution": "Some of these results are doubtful; see the notes after them.", "structure": {"cell": {"a": 11.455}, "sites": [["Ga", "16e", 0.1295, 0.1295, 0.1295], ["Ga", "16e", 0.6247, 0.6247, 0.6247], ["Sb", "4a", 0, 0, 0], ["As", "4b", 0.5, 0.5, 0.5], ["As", "24g", 0.0001, 0.25, 0.25]], "relaxed_in": "r²SCAN", "starting_structure": "an ordered model of a disordered alloy, made by putting other elements into a structure from the Materials Project or the Crystallography Open Database and relaxing it with the learned potential PET-OMat"}, "values": {"host_band_gap_eV": 1.02, "stable_charges": [2, 1, 0], "further_charges_may_be_stable": true, "transition_levels": [{"charges": "+2/+1", "above_valence_band_eV": 0.57, "below_conduction_band_eV": 0.45}, {"charges": "+1/0", "above_valence_band_eV": 0.88, "below_conduction_band_eV": 0.14}], "capture_of_a_carrier": {"charge_before": 1, "captures": "hole", "zero_phonon_line_eV": 0.57, "relaxation_energy_eV": 0.19, "mean_phonon_energy_meV": 22, "huang_rhys_factor": 8.7, "classical_barrier_to_nonradiative_capture_eV": 0.18, "emission_peak_if_radiative_eV": 0.37, "emission_width_at_300_K_eV": 0.24}}, "ground_state": {"method": "r²SCAN", "program": "our DFT code", "energy_above_hull_meV_per_atom": 18, "magnetic_order": "none"}, "notes_on_the_results": {"notes": ["Charges from +2 to 0 were calculated, in a supercell of 64 atoms whose images lie 11.5 Å apart. There, at one mean-value k-point, away from Γ, VASP relaxed 18 defect structures with PBEsol, and then, with r²SCAN, the best at each charge that the defect held. A relaxation stops, often at its first step in the second functional, once it is predicted to gain under 4 meV more in the first or 8 meV in the second, and that gain is counted. One that runs out of steps may have up to 50 meV left. The size correction (after Kumagai and Oba) uses a static permittivity of 13.2, from our DFT code's perturbation theory with r²SCAN. That functional gives this crystal a direct gap of only 0.55 eV, so the permittivity is a rough one, from a coarse k-mesh that avoids the points of high symmetry. Each of two sites of Ga had its own search through the charges. The numbers here are for the site Ga2, on which the defect costs least in r²SCAN, to within 0.05 eV, at a charge of 0.", "VASP then relaxed the perfect cell and three of the defect's structures in DD-RSH-CAM, on the same lattice. The perfect cell's atoms hardly moved. The valence-band top is the perfect cell's highest level, moved by r²SCAN's step from its k-point to the true top, and the gap of 1.0 eV is DD-RSH-CAM's by our DFT code. These values leave out spin–orbit coupling, which narrows the ground state's gap by 0.14 eV. DD-RSH-CAM's share of exact exchange falls from 100% at short range to 8% at long range, which is the inverse of the crystal's electronic permittivity, and is half way between at 0.4 Å.", "With r²SCAN, VASP also relaxed the states that are stable or nearly so in a larger supercell, of 128 atoms whose images lie 16.2 Å apart, and corrected them likewise. That changed their energies by −0.02 eV at +2, +0.03 eV at +1 and +0.16 eV at 0. DD-RSH-CAM wasn't run in that cell, and its energies at those charges are given the same changes. A still larger cell might move a level by up to as much again, either way.", "As the Fermi level rises through the gap, the defect's charge seems to go from +2 to +1, then 0. (+2/+1) lies 0.57 eV above the valence-band top and 0.45 eV below the conduction-band bottom. (+1/0) lies 0.88 eV above the valence-band top and 0.14 eV below the conduction-band bottom. No negative state was found to be stable in the gap.", "Counting from the valence-band top, the study from r²SCAN's energies, in HSE06's gap of 0.9 eV, has (+2/+1) at 0.33 eV; (+1/0) at 0.75 eV. That puts (+2/+1) 0.58 eV and (+1/0) 0.17 eV below HSE06's conduction-band bottom.", "At a charge of +2, it has 4 As at 2.61 Å, where Ga had 4 As at 2.48 Å. At a charge of +1, with one unpaired electron and 67% of the atoms' spin on three As and one Sb, it has 4 As at 2.63 to 2.66 Å, where Ga had 4 As at 2.48 Å. At a charge of 0, it has 4 As at 2.70 Å, where Ga had 4 As at 2.48 Å, and lies 0.4 Å off the site.", "The defect's own relaxation in DD-RSH-CAM gained 0.03 eV at +2, 0.02 eV at +1 and 0.03 eV at 0.", "At a charge of +1 the defect can capture a hole from the valence-band top, which frees 0.57 eV. The atoms then move, by 3.0 amu^½ Å in mass-weighted distance, and give 0.19 eV to phonons, so the emission peaks at 0.37 eV. By the forces that set off that motion, the phonons' mean energy is 22 meV, and so the Huang–Rhys factor is 8.7. That makes the band 0.16 eV wide at half its height in the cold, and 0.24 eV at 300 K. The two states' parabolas cross 0.18 eV up, which is the classical barrier to capture without light. Any error in DD-RSH-CAM's gap passes into these energies. Stiff modes rule the phonons' mean energy, so the Huang–Rhys factor is a lower bound. This hybrid's light wasn't checked against measurement.", "No run was made at a negative charge, since the search stops where PBEsol shows no level of the defect's own for more electrons, so such a state isn't ruled out. Not every starting structure settled in the search for a distortion that traps an electron at a charge of +2, so a lower state at a charge of +1 may have been missed.", "The levels on the other site are only for information, and are from r²SCAN's energies in the first supercell, counted from HSE06's valence-band top. On Ga1 it costs 0.01 eV less in mid-gap, and has (+2/+1) at 0.50 eV; (+1/0) at 0.83 eV.", "The study in r²SCAN has these doubts, which the hybrid hasn't tested. A separate search, for the crystal's doping limits, found this defect lower in the first supercell, with a formation energy at the valence-band top of 0.84 eV at a charge of +2, though perhaps on another site. So a stable charge or a level may be missing or wrong here.", "The remaining notes are on the crystal's structure and ground state.", "Without spin–orbit coupling, a narrow gap in r²SCAN of a compound of Sb, Te, Hg or Tl can be too wide as well as too narrow."]}, "run_times": {"this_property": ["Our DFT code, r²SCAN DFPT permittivity and Born charges with their ground state (16 atoms, 5×5×5 k-mesh, further k-points of its own for the field's response): 69 s on 16 vCPUs (AMD EPYC).", "Our DFT code, RPA@r²SCAN dielectric matrix at one q-point with its ground state (16 atoms, 1 k-point, 1,567 empty bands, 150 eV screening cutoff): 31 s on 16 vCPUs (AMD EPYC).", "Our DFT code, DD-RSH-CAM single point (16 atoms, 4×4×4 k-mesh): 1.9 min on 16 vCPUs (AMD EPYC).", "Our DFT code, r²SCAN single point (16 atoms, 3×3×3 k-mesh): 9 s on 4 vCPUs (Intel Xeon Platinum 8488C).", "Our DFT code, HSE06 single point (16 atoms, 4×4×4 k-mesh): 40 s on 16 vCPUs (AMD EPYC).", "Our DFT code, r²SCAN single point with band energies (16 atoms, 4×4×4 k-mesh, bands at 4 k-points): 15 s on 4 vCPUs (Intel Xeon 6975P-C).", "Our DFT code, r²SCAN DFPT permittivity and Born charges with their ground state (16 atoms, 3×3×3 k-mesh): 7.4 min on 4 vCPUs (Intel Xeon Platinum 8175M).", "Our DFT code, r²SCAN DFPT Γ-point phonons with their ground state (16 atoms, 3×3×3 k-mesh): 15 min on 16 vCPUs (AMD EPYC).", "pydefect, finite-size charge corrections, 18 runs: 2 to 3 s each on 4 vCPUs (AMD EPYC), summing to 38 s.", "Its runs, timed or not, include those on the perfect crystal, and the semilocal search for the defect's structures."]}}